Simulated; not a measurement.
{"material": "Ca3Pd2", "space_group": "R-3 (148)", "method": "Plane-wave PAW DFT in our DFT code, on a perfect, fully ordered crystal, which may really be disordered, or stable only at another pressure or temperature. The main method, r²SCAN, relaxed it at 0 K within its space group, and searched its primitive cell for a lower electronic or magnetic state. Its Fermi surface is in r²SCAN, PBEsol, LAK (the meta-GGA of Lebeda, Aschebrock and Kümmel), HSE06 and r²SCAN with spin–orbit coupling, all from that structure and any moments, with no further search. Spin–orbit coupling is left out unless it's named. The interpolated bands were cut into sheets at a row of energies, for a thermal mean at 295 K, and Chambers's formula was summed over the electrons' semiclassical orbits on them, without magnetic breakdown. Except in any section on phonons, the scattering isn't calculated. Every state is assumed to have either the same mean free path λ or the same relaxation time, whose size then cancels from the weak-field Hall coefficient. In r²SCAN with spin–orbit coupling the sheets are the program's coarser ones, since the run with the usual ones failed. The Hall tensors for assumed scattering in r²SCAN with spin–orbit coupling, at 295 K, and any bands' parts of them, come instead from further runs, in which our own code summed the weak-field limit of Chambers's formula over the sheets' triangles, with no orbits. Those sheets were cut at the usual accuracy.", "definitions": "The Hall tensor R is that of E = (R B) × J, and is negative for electrons. Its mean is a third of its trace. The Hall density is 1/|eR|, from that mean, and counts the carriers only for a single round pocket. ρλ is the resistivity times an equal path, and its mean is that of the mean conductivity. The Hall mobility is the size of the mean R over the mean resistivity, so in an anisotropic metal it mixes directions. It's left out where the anisotropy is extreme, or puts it above the mobility for every choice of axes. The ballistic conductance is per area of the named plane. x lies along a, y in the plane of a and b, and z at right angles to both.", "tests": "Our tests, as shares of a Hall tensor's largest component (or of 0.5e-10 m³/C, if that is more), for assumed scattering: in the main method, finer meshes and sheets moved about 4,000 metals' tensors at 0 K by a median 0.3%, about one in 100 by over 10%, and the worst by 56%. Our own sum over the triangles stands in for the orbits where the usual sheets failed, where ρλ differs over tenfold between directions, or where the tensors at 0 and 295 K lie very far apart. In PBEsol, VASP with BoltzTraP2 repeated 131 cells of up to 8 atoms within a median 2.5% for equal paths and 5% for equal times, though a tenth were over about 20% off, and the worst 73%. The finer settings moved the mean transverse magnetoresistance at 100 T nm by a median 0.3% of itself and up to 20%, where it's over 0.001%. HSE06's k-mesh is twice as coarse as the others', and neither it nor the phonons' meshes were tested.", "lab_check": "Our Hall coefficients missed their lab check, which was fixed beforehand for equal paths. In 15 nonmagnetic compounds at room temperature, two of them silicides and none an aluminide, the main method's differed from the measured ones by a median 59%, with one sign wrong, and 5 of 14 elements' signs were wrong too. For equal times the compounds' differed by 57%, with no sign wrong. With the phonons' own scattering they differed by 39%, with no sign wrong, in the 14 that gave a value. Most of the measurements are of films or were read off figures, and three doubtful ones were left out. Other studies of three of our worst misses, which we looked for only afterwards, differ from those used by up to tenfold and lie nearer to ours, so these figures may overstate our errors up to twofold.", "series": ["The Ca–Pd system: Hall coefficients"], "doubts": ["Some of these results are doubtful; see the notes after them."], "with_the_phonons'_scattering": "Its phonons weren't calculated, so its stability is unchecked too.", "Hall_coefficient_at_295_K_for_assumed_scattering_1e-10_m3_C": {"r²SCAN": {"equal_mean_free_paths": {"field along a": 1.35, "field along c": -3.9, "mean": -0.4}, "equal_relaxation_times": {"field along a": -3.17, "field along c": -11.3, "mean": -5.87}}, "PBEsol": {"equal_mean_free_paths": {"field along a": 0.653, "field along c": -5.88, "mean": -1.52}, "equal_relaxation_times": {"field along a": -3.8, "field along c": -12.5, "mean": -6.7}}, "LAK": {"equal_mean_free_paths": {"field along a": 1.06, "field along c": -3.08, "mean": -0.318}, "equal_relaxation_times": {"field along a": -3.87, "field along c": -11.2, "mean": -6.32}}, "HSE06": {"equal_mean_free_paths": {"field along a": -0.727, "field along c": -6.92, "mean": -2.79}, "equal_relaxation_times": {"field along a": -5.29, "field along c": -13.2, "mean": -7.92}}, "r²SCAN with spin–orbit coupling": {"equal_mean_free_paths": {"field along a": 1.37, "field along c": -3.96, "mean": -0.407}, "equal_relaxation_times": {"field along a": -3.17, "field along c": -11.3, "mean": -5.88}}}, "its_mean_for_equal_paths": {"sign": "All 5 methods with a value have it negative, though they share that assumption.", "range_across_methods_1e-10_m3_C": 2.47, "as_percent_of_their_mean_size": 230.0}, "from_that_mean": {"r²SCAN": {"sign": "as of electrons", "Hall_density_1e22_per_cm3": 15.6, "Hall_density_per_atom": 4.03, "Hall_mobility_for_each_nm_of_path_cm2_V_s": 0.128}, "PBEsol": {"sign": "as of electrons", "Hall_density_1e22_per_cm3": 4.1, "Hall_density_per_atom": 1.06, "Hall_mobility_for_each_nm_of_path_cm2_V_s": 0.485}, "LAK": {"sign": "as of electrons", "Hall_density_1e22_per_cm3": 19.6, "Hall_density_per_atom": 5.08, "Hall_mobility_for_each_nm_of_path_cm2_V_s": 0.102}, "HSE06": {"sign": "as of electrons", "Hall_density_1e22_per_cm3": 2.24, "Hall_density_per_atom": 0.578, "Hall_mobility_for_each_nm_of_path_cm2_V_s": 0.976}, "r²SCAN with spin–orbit coupling": {"sign": "as of electrons", "Hall_density_1e22_per_cm3": 15.3, "Hall_density_per_atom": 3.97, "Hall_mobility_for_each_nm_of_path_cm2_V_s": 0.129}}, "by_band_in_r²SCAN_for_equal_paths": {"about": "The bands near the Fermi level, upwards in energy, but for those with next to no part. Two that a screw axis sticks together on a face of the zone count as one.", "bands": [{"percent_of_the_conductivity": 0.1, "part_of_the_mean_Hall_coefficient_1e-10_m3_C": 0.151}, {"percent_of_the_conductivity": 51.2, "part_of_the_mean_Hall_coefficient_1e-10_m3_C": 8.28}, {"percent_of_the_conductivity": 47.9, "part_of_the_mean_Hall_coefficient_1e-10_m3_C": -7.55}, {"percent_of_the_conductivity": 0.8, "part_of_the_mean_Hall_coefficient_1e-10_m3_C": -1.28}]}, "magnetoresistance": {"about": "The rise of the resistivity in a field, in % and to no finer than 0.001, for equal paths. It depends only on the field times the path. A mean is over fields and currents along x, y and z. These values have no lab check.", "transverse_mean": {"r²SCAN": {"100 T nm": 3.7, "1000 T nm": 91.0}, "PBEsol": {"100 T nm": 3.7, "1000 T nm": 93.0}, "LAK": {"100 T nm": 3.7, "1000 T nm": 90.0}, "HSE06": {"100 T nm": 3.7, "1000 T nm": 89.0}, "r²SCAN with spin–orbit coupling": {"100 T nm": 3.5, "1000 T nm": 91.0}}, "longitudinal_mean": {"r²SCAN": {"100 T nm": 2.2, "1000 T nm": 44.0}, "PBEsol": {"100 T nm": 2.2, "1000 T nm": 44.0}, "LAK": {"100 T nm": 2.2, "1000 T nm": 44.0}, "HSE06": {"100 T nm": 2.2, "1000 T nm": 46.0}, "r²SCAN with spin–orbit coupling": {"100 T nm": 2.0, "1000 T nm": 44.0}}, "in_r²SCAN_at_100_T_nm": {"field along x": {"current along x": 2.4, "current along y": 4.2, "current along z": 3.0}, "field along y": {"current along x": 4.2, "current along y": 2.4, "current along z": 3.0}, "field along z": {"current along x": 3.8, "current along y": 3.8, "current along z": 1.7}}}, "Fermi_surface": {"r²SCAN": {"rho_lambda_1e-16_ohm_m2": {"along a": 34.9, "along c": 26.0, "mean": 31.4}, "mean_speed_1e5_m_s": 4.66, "ballistic_conductance_1e15_S_m2": {"(0001)": 0.272, "(10-10)": 0.225, "(11-20)": 0.225, "(10-11)": 0.233}}, "PBEsol": {"rho_lambda_1e-16_ohm_m2": {"along a": 35.1, "along c": 26.1, "mean": 31.5}, "mean_speed_1e5_m_s": 4.39, "ballistic_conductance_1e15_S_m2": {"(0001)": 0.273, "(10-10)": 0.224, "(11-20)": 0.224, "(10-11)": 0.233}}, "LAK": {"rho_lambda_1e-16_ohm_m2": {"along a": 34.7, "along c": 25.8, "mean": 31.1}, "mean_speed_1e5_m_s": 4.78, "ballistic_conductance_1e15_S_m2": {"(0001)": 0.273, "(10-10)": 0.226, "(11-20)": 0.226, "(10-11)": 0.234}}, "HSE06": {"rho_lambda_1e-16_ohm_m2": {"along a": 31.1, "along c": 24.6, "mean": 28.6}, "mean_speed_1e5_m_s": 5.56, "ballistic_conductance_1e15_S_m2": {"(0001)": 0.291, "(10-10)": 0.249, "(11-20)": 0.25, "(10-11)": 0.257}}, "r²SCAN with spin–orbit coupling": {"rho_lambda_1e-16_ohm_m2": {"along a": 35.1, "along c": 26.1, "mean": 31.5}, "mean_speed_1e5_m_s": 4.59, "ballistic_conductance_1e15_S_m2": {"(0001)": 0.271, "(10-10)": 0.224, "(11-20)": 0.224, "(10-11)": 0.232}}}, "at_0_K": {"Hall_coefficient_1e-10_m3_C": {"r²SCAN": {"equal_mean_free_paths": {"field along a": 3.63, "field along c": -1.52, "mean": 1.91}, "equal_relaxation_times": {"field along a": -2.45, "field along c": -10.4, "mean": -5.09}}}, "largest_change_of_a_component_with_finer_meshes_and_sheets_in_r²SCAN": {"equal_mean_free_paths": {"1e-10_m3_C": 0.025, "percent_of_the_largest_component": 0.7}, "equal_relaxation_times": {"1e-10_m3_C": 0.02, "percent_of_the_largest_component": 0.2}}}, "copper_calculated_likewise": {"Hall_coefficient_at_295_K_1e-10_m3_C": {"with_the_phonons'_scattering": {"r²SCAN": -0.399, "PBEsol": -0.389, "RPBE": -0.477}, "equal_mean_free_paths": {"r²SCAN": -0.357, "PBEsol": -0.358, "LAK": -0.35, "HSE06": -0.375}, "equal_relaxation_times": {"r²SCAN": -0.452, "PBEsol": -0.453, "LAK": -0.444, "HSE06": -0.472}}, "transverse_magnetoresistance_at_100_T_nm_percent": {"r²SCAN": 0.027, "PBEsol": 0.027, "LAK": 0.027, "HSE06": 0.028}}, "structure_in_r²SCAN": {"conventional_cell": {"lengths_A": [8.9195, 8.9195, 16.8897], "angles_deg": [90.0, 90.0, 120.0]}, "primitive_vectors_A": [[4.4598, 2.5748, 5.6299], [-4.4598, 2.5748, 5.6299], [0.0, -5.1497, 5.6299]], "fractional_sites": [["Ca", 0.0, 0.0, 0.0], ["Ca", 0.2035, 0.2035, 0.2035], ["Ca", 0.7965, 0.7965, 0.7965], ["Ca", 0.6052, 0.843, 0.3319], ["Ca", 0.3319, 0.6052, 0.843], ["Ca", 0.843, 0.3319, 0.6052], ["Ca", 0.3948, 0.157, 0.6681], ["Ca", 0.6681, 0.3948, 0.157], ["Ca", 0.157, 0.6681, 0.3948], ["Pd", 0.5868, 0.1539, 0.9564], ["Pd", 0.9564, 0.5868, 0.1539], ["Pd", 0.1539, 0.9564, 0.5868], ["Pd", 0.4132, 0.8461, 0.0436], ["Pd", 0.0436, 0.4132, 0.8461], ["Pd", 0.8461, 0.0436, 0.4132]]}, "notes_on_the_results": {"doubts": ["In HSE06 the program warned of a possible lower state, with a gap or unpaired spins, though true metals can get that warning too. None was searched for.", "For a field along at least one axis, the Hall coefficient's sign depends on the scattering.", "In r²SCAN its bands' parts of the mean Hall coefficient for equal paths nearly cancel, so unequal scattering could change even its sign."]}, "run_times": ["r²SCAN relaxation of the crystal, with a search for lower electronic states, in our DFT code (15 atoms): 988 s on 32 vCPUs (AMD EPYC).", "r²SCAN Fermi sheets at 295 K, with their orbits in a magnetic field, in our DFT code (15 atoms): 586 s on 16 vCPUs (Intel Xeon).", "r²SCAN Fermi sheets at 0 K, with their orbits in a magnetic field, in our DFT code, 2 runs (15 atoms): 45 to 180 s each on 16 vCPUs (AMD EPYC, Intel Xeon).", "PBEsol Fermi sheets at 295 K, with their orbits in a magnetic field, in our DFT code (15 atoms): 404 s on 16 vCPUs (Intel Xeon).", "LAK Fermi sheets at 295 K, with their orbits in a magnetic field, in our DFT code (15 atoms): 303 s on 16 vCPUs (AMD EPYC).", "HSE06 Fermi sheets at 295 K, with their orbits in a magnetic field, in our DFT code (15 atoms): 302 s on 16 vCPUs (AMD EPYC).", "r²SCAN with spin–orbit coupling Fermi sheets at 295 K, with their orbits in a magnetic field, in our DFT code, in which at least one calculation stopped for want of memory: 1,082 s on 16 vCPUs (Intel Xeon).", "r²SCAN with spin–orbit coupling Fermi sheets at 295 K, with their orbits in a magnetic field, in our DFT code (15 atoms): 152 s on 16 vCPUs (Intel Xeon).", "r²SCAN with spin–orbit coupling Fermi sheets at 295 K, for the sum over their triangles, in our DFT code (15 atoms): 1,024 s on 16 vCPUs (AMD EPYC)."]}